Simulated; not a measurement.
{"formula": "Y6GeAs5", "space_group": "C2/m", "property": "plasma frequency and Fermi velocity", "method": {"name": "r²SCAN", "program": "The DFT code and BoltzTraP2 26.3.1", "known_error": "In our tests on 28 metals, its plasma frequencies missed the measured ones by 13% in the median and were mostly too high, most of all in the magnets Fe and FeSn, at 1.7 and 2.6 times the measured."}, "notes": ["BoltzTraP2 interpolated the bands from 205 irreducible k-points. The sums over the Fermi surface are at 300 K, without spin–orbit coupling. The plasma frequency is Drude's, unscreened. All electrons are taken to have one mean free path λ, which isn't calculated. Correlations that make electrons heavier are left out."], "values": {"plasma_frequency_eV": 2.81, "rms_fermi_velocity_1e5_m_per_s": 4.84, "resistivity_times_mean_free_path_1e-16_ohm_m2": 33.3, "lowest_plasma_frequency_eV": 2.75, "highest_plasma_frequency_eV": 2.89, "resistivity_times_mean_free_path_along_best_axis_1e-16_ohm_m2": 31.6, "resistivity_times_mean_free_path_along_worst_axis_1e-16_ohm_m2": 35.7}, "structure": {"cell": {"a": 7.145, "b": 12.394, "c": 7.131, "beta": 109.6}, "sites": [["Y", "4i", 0.2512, 0, 0.7494], ["Y", "8j", 0.2494, 0.3325, 0.7503], ["Ge", "2a", 0, 0, 0], ["As", "2d", 0, 0.5, 0.5], ["As", "4g", 0, 0.3336, 0], ["As", "4h", 0, 0.1671, 0.5]], "relaxed_in": "r²SCAN", "starting_structure": "a calculated one from the Alexandria database"}, "ground_state": {"method": "r²SCAN", "program": "dft", "energy_above_hull_meV_per_atom": 49, "magnetic_order": "none"}, "notes_on_the_results": {"notes": ["The plasma frequency is 2.89 eV at 14° from [101], 2.77 along b and 2.75 at 14° from [10−1], with a root mean square of 2.81. On their own k-mesh, these sums have 0.32 states per eV and atom at the Fermi level.", "The resistivity times λ is 31.6 × 10⁻¹⁶ Ω m² at 17° from the normal to the ab plane, 32.9 along b and 35.7 at 17° from a, with a harmonic mean of 33.3."]}, "run_times": {"this_property": ["r²SCAN single point with band energies, 3 runs (12 atoms, 180 k-points): from 17 s (bands at 88 k-points) to 26 s (bands at 320 k-points) on 16 vCPUs (AMD EPYC), summing to 67 s.", "BoltzTraP2, band interpolation and Boltzmann transport, 2 runs (12 atoms, 4 bands): 3 s (88 irreducible k-points) and 4 s (205 irreducible k-points) on 4 vCPUs (Intel Xeon).", "Together these used 18 vCPU-minutes."]}}